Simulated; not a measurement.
{"subject": "Segregation of W in place of Al to the coincidence interface of RuAl(110) with Ti-terminated TiN(111)", "series": ["Guests in place of Al at the coincidence interface of RuAl(110) with Ti-terminated TiN(111), in which the guest changes", "W in place of Al at the interfaces of RuAl (CsCl type), in which the other material or the faces that meet changes"], "method": "Plane-wave PAW r²SCAN, at a cutoff of 510 eV, with no spin–orbit coupling, zero-point energy or entropy. The periodic cell has 303 sites and one guest for every 1.64 nm² of the interface, 8.9 Å from its images. Its size is fixed, and its second interface, whose atoms are held, is 12.9 Å away across the RuAl. The learned potential PET-MAD proposed forms at the interface from 98 starts. r²SCAN relaxed 9 of those forms, mostly the likeliest to be lowest. The perfect crystal, in a cell of 128 sites, was searched likewise. Throughout, the perfect crystal included, the guest replaces one Al atom. It may prefer another sort of site, which isn't compared here. A guest beside a vacancy wasn't tried, and a large one may lie lower there. Nor was it tried on the sites of the TiN or inside that, where it may lie lower. Relaxations ran to 0.015 eV/Å, looser than the program's default, on 3 k-points with a Gaussian smearing of 0.25 eV. Each energy is a single point on 17 k-points, at a smearing of 0.15 eV, with a search for lower electronic states, extrapolated to no smearing. In those the program solves a few k-points and interpolates to the rest, which isn't its default, and the search's trials take a coarser mesh. The other cells' meshes are about as dense. The other methods are such single points on r²SCAN's lowest structures, scaled to their own volume of RuAl: PBEsol (480 eV, lengths × 0.9975) and RPBE (480 eV, lengths × 1.0131). Neighbours are an element's atoms up to 1.25 times as far as its nearest. A segregation energy is a form's energy less that of the guest's lowest form in the perfect crystal, so a negative one means that the interface binds it. Whether the guest would dissolve or precipitate isn't tested.", "known_errors": "In our tests on 6 cases at interfaces, twice the area moved the lowest segregation energy by 0.04 eV on average (8% of the mean size, and at most 0.11 eV), and the change in the work of separation by 0.07 eV on average (8% of the mean size, and at most 0.18 eV). Harder searches on other potentials found a form over 0.05 eV lower, in the bulk or at the interface, in none of 20 random cases, and on the faces in 4 of 20. None of those tests had a compound wire or SiO2. ", "lab_check": "Too few measurements could be compared to pass or fail our segregation energies at interfaces. Against the only one, a loosely measured enthalpy at Al's interface with Al₂O₃, r²SCAN bound the guest too weakly, by 57% of the measured size.", "clean_interface": {"method": "r²SCAN", "surface_cells_of_wire_and_partner": [13, 21], "angle_between_their_shortest_lattice_vectors_deg": 11.3, "wire_strain_percent": 0, "partner_principal_strains_percent": [1.7, -1.2], "wire_thickness_A": 12.9, "partner_thickness_A": 9.5, "wire_atoms_in_a_full_layer": 26, "wire_atoms_added_at_the_interface": 0, "wires_outer_layers": [{"atoms": 26, "spacing_from_the_partners_first_layer_A": 2.29}], "pairs_across_the_interface": {"Al-N": {"shortest_A": 3.57}, "Al-Ti": {"shortest_A": 2.63, "within_3.37_A": {"pairs_per_nm2": 20.8, "mean_A": 2.97}}, "Ru-N": {"shortest_A": 3.34}, "Ru-Ti": {"shortest_A": 2.37, "within_3.67_A": {"pairs_per_nm2": 28.1, "mean_A": 2.94}}}, "work_of_separation_J_m2": 4.7, "work_of_parting_one_layer_within_the_wire_J_m2": 4.18, "found_by": "learned potentials' searches over translations and the number of the wire's formula units, with the lowest forms relaxed in r²SCAN. The orientation and termination were chosen, and the interface was kept sharp."}, "in_the_perfect_crystal": [{"form": "in place of Al", "r²SCAN": {"site_without_the_guest": {"neighbours": "8 Ru at a mean 2.58 Å and 6 Al at a mean 2.98 Å", "Voronoi_volume_A3": 13.3}, "guest_to_neighbours_A": {"Ru": [2.59, 2.59, 2.59, 2.59, 2.59, 2.59, 2.59, 2.59], "Al": [3.0, 3.0, 3.0, 3.0, 3.0, 3.0]}, "guest_Voronoi_volume_A3": 13.5, "largest_move_of_the_host_A": 0.03, "guest_Bader_charge_e": 0.91}}], "at_the_interface": [{"form": "in place of Al, 3.2 Å from the plane", "such_places_per_nm2": 0.61, "r²SCAN": {"site_without_the_guest": {"neighbours": "8 Ru at a mean 2.63 Å and 6 Al at a mean 2.98 Å", "Voronoi_volume_A3": 13.7}, "guest_to_neighbours_A": {"Ru": [2.56, 2.57, 2.57, 2.58, 2.61, 2.61, 2.76, 2.79], "Al": [2.93, 2.96, 2.99, 3.0, 3.04, 3.04]}, "guest_Voronoi_volume_A3": 13.8, "largest_move_of_the_host_A": 0.04, "guest_Bader_charge_e": 0.84, "segregation_energy_eV": 0.13}}, {"form": "in place of Al, 3.2 Å from the plane", "such_places_per_nm2": 0.61, "r²SCAN": {"site_without_the_guest": {"neighbours": "8 Ru at a mean 2.62 Å and 6 Al at a mean 2.97 Å", "Voronoi_volume_A3": 13.6}, "guest_to_neighbours_A": {"Ru": [2.56, 2.57, 2.58, 2.58, 2.59, 2.61, 2.75, 2.78], "Al": [2.89, 2.96, 2.98, 3.02, 3.03, 3.04]}, "guest_Voronoi_volume_A3": 13.8, "largest_move_of_the_host_A": 0.04, "guest_Bader_charge_e": 0.85, "segregation_energy_eV": 0.15}}, {"form": "in place of Al, 3.2 Å from the plane", "such_places_per_nm2": 0.61, "r²SCAN": {"site_without_the_guest": {"neighbours": "8 Ru at a mean 2.62 Å and 6 Al at a mean 2.97 Å", "Voronoi_volume_A3": 13.6}, "guest_to_neighbours_A": {"Ru": [2.56, 2.56, 2.58, 2.58, 2.59, 2.61, 2.73, 2.78], "Al": [2.89, 2.96, 3.02, 3.02, 3.03, 3.04]}, "guest_Voronoi_volume_A3": 13.7, "largest_move_of_the_host_A": 0.04, "guest_Bader_charge_e": 0.85, "segregation_energy_eV": 0.17}}, {"form": "in place of Al, 3.2 Å from the plane", "such_places_per_nm2": 0.61, "r²SCAN": {"site_without_the_guest": {"neighbours": "8 Ru at a mean 2.62 Å and 6 Al at a mean 2.98 Å", "Voronoi_volume_A3": 13.6}, "guest_to_neighbours_A": {"Ru": [2.56, 2.58, 2.58, 2.58, 2.59, 2.6, 2.72, 2.72], "Al": [2.95, 2.98, 2.98, 3.0, 3.02, 3.04]}, "guest_Voronoi_volume_A3": 13.7, "largest_move_of_the_host_A": 0.04, "guest_Bader_charge_e": 0.86, "segregation_energy_eV": 0.26}}, {"form": "in place of Al, 3.2 Å from the plane", "such_places_per_nm2": 0.61, "r²SCAN": {"site_without_the_guest": {"neighbours": "8 Ru at a mean 2.61 Å and 6 Al at a mean 2.97 Å", "Voronoi_volume_A3": 13.5}, "guest_to_neighbours_A": {"Ru": [2.55, 2.56, 2.58, 2.59, 2.59, 2.6, 2.73, 2.74], "Al": [2.93, 2.95, 2.98, 3.0, 3.02, 3.04]}, "guest_Voronoi_volume_A3": 13.6, "largest_move_of_the_host_A": 0.05, "guest_Bader_charge_e": 0.87, "segregation_energy_eV": 0.27}}, {"form": "in place of Al, 3.2 Å from the plane", "such_places_per_nm2": 0.61, "r²SCAN": {"site_without_the_guest": {"neighbours": "8 Ru at a mean 2.61 Å and 6 Al at a mean 2.97 Å", "Voronoi_volume_A3": 13.5}, "guest_to_neighbours_A": {"Ru": [2.56, 2.57, 2.58, 2.58, 2.59, 2.6, 2.7, 2.72], "Al": [2.93, 2.97, 2.98, 3.0, 3.01, 3.04]}, "guest_Voronoi_volume_A3": 13.6, "largest_move_of_the_host_A": 0.06, "guest_Bader_charge_e": 0.87, "segregation_energy_eV": 0.28}}, {"form": "in place of Al, 3.4 Å from the plane (the tightest site)", "such_places_per_nm2": 0.61, "r²SCAN": {"site_without_the_guest": {"neighbours": "8 Ru at a mean 2.60 Å and 6 Al at a mean 2.95 Å", "Voronoi_volume_A3": 13.3}, "guest_to_neighbours_A": {"Ru": [2.5, 2.55, 2.55, 2.6, 2.6, 2.62, 2.65, 2.78], "Al": [2.89, 2.97, 2.97, 3.0, 3.0, 3.0]}, "guest_Voronoi_volume_A3": 13.5, "largest_move_of_the_host_A": 0.05, "guest_Bader_charge_e": 0.87, "segregation_energy_eV": 0.43}}, {"form": "in place of Al, 1.2 Å from the plane (the roomiest site)", "such_places_per_nm2": 0.61, "r²SCAN": {"site_without_the_guest": {"neighbours": "6 Ru at a mean 2.58 Å, 3 Ti at a mean 2.98 Å and 4 Al at a mean 2.98 Å", "Voronoi_volume_A3": 14.5}, "guest_to_neighbours_A": {"Ru": [2.51, 2.56, 2.57, 2.57, 2.6, 2.65], "Ti": [2.79, 2.95, 3.27], "Al": [2.9, 2.98, 3.05, 3.08]}, "guest_Voronoi_volume_A3": 14.6, "largest_move_of_the_host_A": 0.07, "guest_Bader_charge_e": 0.37, "segregation_energy_eV": 0.58}}], "lowest_form": {"segregation_energy_eV": {"r²SCAN": 0.13, "PBEsol": 0.09, "RPBE": 0.1}, "agreement": "The methods agree on the sign. In r²SCAN, PBEsol and RPBE the guest prefers the bulk. They span 0.04 eV, or 31% of the largest."}, "cohesion": {"method": "The cell is parted between its two materials by 13 Å of vacuum, with a dipole correction, and relaxed. The change in the work of separation is the guest's energy on the faces less that in its lowest form at the interface (Rice and Wang's measure), so a positive one strengthens it and a negative one embrittles it. This is ideal brittle parting, with no plasticity, and it matters only as far as the guest gathers there. r²SCAN relaxed 2 of the potential's forms on the faces. The two materials stay joined at the cell's second interface.", "lab_check": "This sort missed its lab check, of the sign of a guest's effect on adhesion. With the guest in the lowest form that counted on either face, r²SCAN (in some cases r²SCAN+rVV10) had the right sign in 12 of 13 cases where it lowers a measured adhesion, and in 6 of 11 where it raises one (3 of 11 before we found values on oxides' faces unsound, and stopped counting them). With the guest kept on the wire's face those were 9 of 13 and 9 of 11. Most of the measurements are loose, and a bare face can be far more reactive than a real one.", "doubts": ["Some of these results are doubtful; see the notes after them."], "with_the_guest_on_the_face_of_the_wire": {"form": "in place of Al, 2.0 Å beneath the outermost plane of the face of RuAl", "r²SCAN": {"site_without_the_guest": {"neighbours": "8 Ru at a mean 2.58 Å and 6 Al at a mean 2.98 Å", "Voronoi_volume_A3": 13.2}, "guest_to_neighbours_A": {"Ru": [2.55, 2.55, 2.59, 2.59, 2.6, 2.6, 2.63, 2.63], "Al": [2.95, 2.95, 3.01, 3.01, 3.04, 3.04]}, "guest_Voronoi_volume_A3": 13.4, "largest_move_of_the_host_A": 0.07, "guest_Bader_charge_e": 0.96, "change_in_work_function_eV": -0.01, "segregation_energy_eV": -0.11}, "change_in_work_of_separation_eV_per_guest": {"r²SCAN": -0.24, "PBEsol": -0.2, "RPBE": -0.2}, "at_this_coverage": {"r²SCAN": {"J_m2": -0.02, "percent_of_the_clean_work": -0.5}}, "agreement": "The methods agree on the sign. In r²SCAN, PBEsol and RPBE it lowers the work of this parting, which may not be the easiest. They span 0.04 eV, or 17% of the largest."}, "with_the_guest_on_the_face_of_the_other_material": "No form there counted, so there's no value, though that parting may be the easier one.", "notes_on_the_results": {"doubts": ["In r²SCAN, PBEsol and RPBE, on the faces, the cell without the guest is magnetic, and the guest can change its moments.", "The clean RuAl parts more easily within itself, so this isn't where the joint would break, and its own atoms may also gain by staying on the other face."]}}, "structure": {"about": "The lowest form at the interface, relaxed in r²SCAN, in Å, from the guest outwards. The interface is normal to z.", "cell": [[-2.983, 8.436, 0.0], [-17.896, -4.218, 0.0], [0.049, 0.296, 22.402]], "atoms": "W 0.00 0.00 0.00; Ru -1.52 -2.07 0.03; Ru 1.51 2.07 0.00; Ru -1.51 0.02 -2.09; Ru 1.50 -0.01 -2.10; Ru 1.51 -2.13 0.02; Ru -1.51 2.13 0.02; Ru -1.54 0.09 2.29; Ru 1.60 -0.07 2.28; Al -0.03 2.10 2.04; Al 0.05 -2.11 2.08; Al -0.01 -2.11 -2.11; Al 0.00 2.12 -2.12; Al 3.04 -0.05 0.01; Al -3.04 0.06 0.04; Al -3.05 -1.96 2.03; Al 3.07 1.98 2.00; Al -0.04 -4.18 0.06; Al 0.04 4.18 0.04; Al -0.01 0.01 -4.21; Al -3.01 -2.09 -2.14; Al 3.00 -2.12 -2.13; Al -3.01 2.14 -2.11; Al 2.99 2.10 -2.18; Al -3.12 2.19 2.04; Al 3.13 -2.23 2.05; Ti 1.02 1.12 4.41; Ti -0.99 -1.12 4.43; Ru -1.52 -4.19 -2.06; Ru 1.55 4.08 2.25; Ru 1.49 -4.21 -2.05; Ru 1.48 -2.08 -4.21; Ru 1.51 4.20 -2.09; Ru 4.48 2.05 -0.09; Ru -1.49 2.11 -4.21; Ru -4.50 -2.04 -0.06; Ru -1.51 -2.10 -4.22; Ru -1.55 -4.12 2.27; Ru 4.47 -0.02 -2.15; Ru -4.48 0.03 -2.12; Ru 1.49 2.12 -4.25; Ru -1.49 4.20 2.25; Ru 4.51 -2.16 -0.03; Ru -4.53 2.16 0.00; Ti 1.91 -1.70 4.42; Ti -1.91 1.71 4.45; Ru 4.66 -0.13 2.21; Al 3.03 4.19 0.00; Al -3.05 -4.18 0.03; Ru -4.68 0.10 2.22; Al -3.01 0.00 -4.24; Al 2.98 0.02 -4.26; N 0.66 -0.54 5.59; Ti 0.00 -3.92 4.36; Ti -3.87 -0.48 4.42; Al 0.00 -4.21 -4.13; Ti -0.01 3.99 4.36; Ti 3.93 0.51 4.39; Al 0.00 4.24 -4.16; Al 6.01 -0.05 -0.08; N -0.31 2.29 5.57; Al -6.03 0.07 -0.06; N -2.26 0.05 5.61; Ti -2.96 -3.38 4.39; Ti 2.97 3.42 4.39; N 2.63 1.70 5.55; N -1.32 -2.78 5.60; Ru 4.49 4.12 2.23; Ru -4.52 -4.08 2.27; Ru -1.49 0.00 -6.33; Ru 1.46 0.04 -6.34; Ru -4.47 2.10 -4.23; Ru 4.47 4.21 -2.16; Ru -4.50 -4.20 -2.13; Ru 4.46 -2.09 -4.27; Ru -4.48 -2.12 -4.30; Ru 4.45 2.13 -4.32; Al 6.02 1.97 1.85; Al -0.05 -2.10 -6.28; Al -6.07 -1.94 1.85; Al -3.00 -4.22 -4.19; Al 0.00 2.14 -6.34; Al 2.97 4.24 -4.24; Al 5.94 2.10 -2.26; Al -5.96 -2.09 -2.23; Al 5.97 -2.12 -2.19; Al -5.99 2.13 -2.16; N 3.60 -1.15 5.55; N 1.65 -3.36 5.61; Al 6.10 -2.20 1.98; Al -6.14 2.20 2.03; Ti -0.64 0.58 6.80; Ti 4.89 -2.29 4.44; Ti -4.88 2.31 4.45; N -3.27 2.86 5.57; Ti 2.32 -0.02 6.76; Ti 0.33 -2.23 6.81; Al -2.93 2.09 -6.30; Al 2.93 -2.05 -6.34; Al 5.95 4.20 -0.07; Al -5.97 -4.18 -0.06; Al -5.95 -0.01 -4.26; N -4.27 -2.18 5.53; Al 5.94 0.01 -4.29; Al -2.99 -2.14 -6.36; N 1.65 4.49 5.59; Al 2.94 2.17 -6.42; Ti 1.33 2.82 6.75; Ti -2.64 -1.64 6.78; Ru 1.49 -4.18 -6.23; N -5.22 0.64 5.59; Ru -1.49 -4.25 -6.23; Ru 7.44 2.08 -0.19; Ti -1.65 3.40 6.76; Ru -7.47 -2.06 -0.19; Ru 4.43 0.06 -6.39; Ru -4.45 -0.03 -6.38; Ru 7.46 -0.01 -2.21; Ru 7.48 -2.13 -0.08; Ru 1.46 4.28 -6.33; Ti -3.60 1.18 6.80; Ru -7.47 0.02 -2.19; Ru -7.50 2.15 -0.05; Ti -5.91 -2.77 4.39; Ti 5.95 2.80 4.40; Ru 7.66 -0.04 2.10; N 5.60 1.09 5.52; Ru -7.70 0.07 2.13; Ti 3.32 -2.82 6.78; Ti -6.83 0.12 4.34; Ti 6.86 -0.08 4.33; N -3.27 -5.00 5.55; N 1.01 1.12 8.02; N -0.98 -1.09 8.04; N 4.65 3.89 5.56; Ti -1.63 -4.45 6.77; Ti 4.30 2.21 6.74; Al -0.08 0.04 -8.34; N 2.00 -1.69 8.03; N -1.97 1.73 8.03; Al 5.95 4.23 -4.31; Al -5.97 -4.23 -4.28; Ti -4.92 -5.52 4.36; Ti 5.30 -0.62 6.72; Ti 4.97 5.53 4.37; Ru 7.33 4.12 2.18; Ru -7.39 -4.07 2.16; N 6.61 -1.76 5.50; Ti -5.60 -1.04 6.73; Ru 7.44 4.22 -2.21; Ru -7.46 -4.21 -2.20; Ru 1.28 -2.06 -8.52; Al -2.88 -0.06 -8.38; Al 2.83 0.11 -8.39; Ru -7.46 2.09 -4.30; Ru 7.45 -2.09 -4.33; Ru -4.46 -4.28 -6.36; Ru 7.44 2.11 -4.36; Ru -7.45 -2.12 -4.35; Ru 4.44 4.27 -6.41; Al -5.92 2.05 -6.37; N 0.02 -3.90 8.04; N 0.01 3.94 8.02; N 3.99 0.51 7.99; N -3.96 -0.49 8.01; Al 5.91 -2.05 -6.43; Ru -1.38 2.21 -8.59; Al 8.98 0.00 -0.13; Ru -1.57 -2.25 -8.58; Al -9.01 0.02 -0.12; Ti -4.61 -3.86 6.74; Al 5.93 2.15 -6.46; Al -5.94 -2.16 -6.46; Ti 3.34 5.02 6.74; Ru 1.47 2.23 -8.65; N -2.96 -3.30 8.01; N 3.00 3.32 7.99; Al 0.01 -4.23 -8.15; N -7.24 -1.57 5.48; Al 8.92 2.13 1.73; Ti 0.70 -0.56 9.31; Al -0.07 4.37 -8.27; N -6.27 -4.40 5.51; Al 8.94 -2.11 -2.23; Al 9.01 -2.13 1.93; Al -8.96 2.12 -2.22; Al -8.96 -2.11 -2.29; Al -9.07 2.18 1.96; Ti -0.33 2.25 9.27; Ti -2.30 0.04 9.28; Ti -6.60 1.78 6.76; N 4.99 -2.30 8.00; N -4.96 2.33 8.02; Ti 2.66 1.63 9.24; Ru -4.24 2.05 -8.55; Ti -1.31 -2.76 9.28; Al -2.89 -4.38 -8.28; Ru -7.42 -0.04 -6.41; Ru 4.27 -1.97 -8.62; Ru 7.42 0.03 -6.43; Al 2.90 4.36 -8.40; Al -8.95 -0.01 -4.31; Al 8.94 0.00 -4.32; N 7.65 3.27 5.50; N -8.21 1.23 5.53; Ru 4.40 2.25 -8.67; Ru -4.44 -2.24 -8.70; Ti 1.69 -3.37 9.28; Ti 7.29 1.58 6.70; Ti 3.68 -1.17 9.26; Ti -8.92 -2.08 4.36; N 8.60 0.45 5.49; Ti 6.33 4.40 6.71; Al -5.81 -0.08 -8.45; Al 5.81 0.13 -8.45; Ti -3.33 2.88 9.29; N -5.95 -2.70 7.97; N 5.99 2.71 7.96; Ti 1.70 4.44 9.25; Ti -4.31 -2.15 9.25; N -0.66 0.60 10.49; N 6.66 6.05 5.49; N -6.94 0.10 7.97; N 6.98 -0.10 7.96; Ru 10.43 -2.10 -0.10; Ti -7.60 -3.24 6.71; Ti -5.30 0.65 9.22; Ti 8.28 -1.23 6.68; Ru -7.46 -6.33 -4.35; Ru 7.47 4.21 -6.42; Ru -7.46 -4.25 -6.44; N 0.38 -2.24 10.50; N 2.37 -0.03 10.49; Ti -9.86 0.71 4.34; Ti 9.91 -0.68 4.33; Ti 5.66 1.03 9.20; Ti 0.97 0.82 -10.79; N 1.35 2.76 10.42; Ti -8.57 -0.45 6.69; N -4.96 -5.51 7.97; Ti -0.98 -1.41 -10.75; N 4.99 5.53 7.97; N -2.65 -1.61 10.47; Ti -3.32 -4.97 9.26; Ti 4.67 3.83 9.23; Ti -2.09 1.42 -10.76; Ti 2.07 -2.00 -10.75; N -1.65 3.38 10.48; N -3.69 1.20 10.45; Al 5.97 4.24 -8.43; Al -5.94 -4.36 -8.44; Al -8.92 2.07 -6.46; Al 8.93 -2.10 -6.48; Al -8.94 -2.13 -6.47; N 3.38 -2.88 10.47; Ti 0.00 3.56 -10.82; N 4.35 2.15 10.39; Ru -7.27 2.02 -8.64; Ti 6.65 -1.77 9.23; N -1.68 -4.44 10.51; Ti -4.05 -0.78 -10.78; Ti -0.05 -4.22 -10.78; Ru 7.35 -2.02 -8.72; Ti 4.04 0.20 -10.85; Ti 2.98 2.93 -10.80; Ru 7.44 2.14 -8.68; Ru -7.41 -2.19 -8.70; N 5.38 -0.65 10.44; Ti -3.06 -3.53 -10.81; Ti -7.29 -1.55 9.22; N -5.65 -1.00 10.43; Ti -9.60 2.39 6.71; Ti -6.27 -4.37 9.21; N 3.37 4.95 10.44; N -4.64 -3.83 10.45; Ti -5.12 2.01 -10.76; N 8.96 2.11 7.94; Ti 5.01 -2.60 -10.80; Al -8.83 -0.06 -8.45; Al 8.88 0.02 -8.47; N 7.97 4.92 7.95; Ti 7.64 3.25 9.22; Ti -8.30 1.24 9.18; N -6.68 1.79 10.40; Ti 5.96 2.36 -10.77; Ti 8.65 0.44 9.18; Ti -6.01 -2.93 -10.81; N 9.96 -0.70 7.94; N 7.33 1.57 10.38; Ti 6.63 6.07 9.19; Ti 7.03 -0.39 -10.84; N 6.31 4.36 10.42; Ti -7.07 -0.18 -10.87; Ti 4.93 5.23 -10.82; Ru -7.44 -6.41 -8.73; N -7.60 -3.23 10.38; Ti -5.09 -5.82 -10.83; N 8.32 -1.25 10.40; N -8.63 -0.43 10.41; Ti 8.93 1.83 -10.78; Ti 7.86 4.64 -10.85; N -9.64 2.38 10.37; Ti 9.92 -0.97 -10.85"}, "run_times": ["relaxations with the learned potential PET-MAD, which propose the guest's sites, 3 runs (128 to 303 atoms): 54 to 464 s each on 16 vCPUs (AMD EPYC).", "r²SCAN relaxation, 2 runs (128 atoms): 128 to 148 s each on 8 vCPUs (AMD EPYC).", "r²SCAN single point, with a search for lower electronic states, in the DFT code, 2 runs (128 to 303 atoms): 37 to 88 s each on one H200.", "r²SCAN single point, with a search for lower electronic states, in the DFT code (128 atoms): 259 s on 16 vCPUs (AMD EPYC).", "PBEsol stresses of the perfect crystal, for its lattice, in the DFT code (2 atoms): 5 s on 16 vCPUs (AMD EPYC).", "PBEsol single point, with a search for lower electronic states, in the DFT code (128 atoms): 117 s on 16 vCPUs (Intel Xeon).", "PBEsol single point, with a search for lower electronic states, in the DFT code, 3 runs (128 to 303 atoms): 22 to 66 s each on one H200.", "RPBE stresses of the perfect crystal, for its lattice, in the DFT code (2 atoms): 5 s on 16 vCPUs (AMD EPYC).", "RPBE single point, with a search for lower electronic states, in the DFT code (128 atoms): 363 s on 16 vCPUs (Intel Xeon).", "RPBE single point, with a search for lower electronic states, in the DFT code, 5 runs (128 to 303 atoms): 24 to 76 s each on one H100.", "r²SCAN relaxation, 2 runs (303 atoms): 16 to 90 s each on one H200.", "r²SCAN relaxation, 10 runs (303 atoms): 363 to 1,093 s each on 16 vCPUs (AMD EPYC, AMD EPYC 9755, Intel Xeon).", "r²SCAN single point, with a search for lower electronic states, in the DFT code, 8 runs (303 atoms): 1,079 to 3,459 s each on 32 vCPUs (AMD EPYC, Intel Xeon).", "PBEsol single point, with a search for lower electronic states, in the DFT code, 2 runs (303 atoms): 47 to 58 s each on one H100.", "r²SCAN relaxation, 3 runs (303 atoms): 74 to 88 s each on one H100.", "r²SCAN single point, with a search for lower electronic states, in the DFT code, 2 runs (303 atoms): 256 to 277 s each on one H100."]}